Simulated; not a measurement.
{"formula": "Au6GaSb2", "space_group": "C2/m", "property": "relaxed structure and formation energy", "method": {"name": "r²SCAN", "program": "dft", "known_error": "On compounds other than oxides and halides in our tests, it missed measured formation enthalpies by 0.06 eV per atom and volumes by 1.6% on average. Its competing phases and elements may have used any of our builds. Put on one zero, their energies agreed within 0.13 meV per atom in nine of ten, but about one magnetic run in fifty ended in another state."}, "notes": ["The values with spin–orbit coupling rest on a further run, with no atom moved. All the others leave it out.", "The hull is built from a list of measured and predicted phases of these elements, in the same method. Most of those were relaxed by a learned potential and then loosely by DFT, which in a few left the potential's cell as it was.", "In our tests the cohesive energies of 22 transition metals missed by 0.4 eV per atom on average, and a compound carries its elements' errors in proportion.", "The states at the Fermi level are averaged over about 0.1 eV.", "A label such as Au1 counts that element's sites, in the structure's order.", "The formation energy is relative to fcc Au, α-Ga and rhombohedral Sb.", "Our list of phases has no other structure of this formula, so none was compared."], "values": {"formation_energy_eV_per_atom": 0.016, "energy_above_hull_meV_per_atom": 88, "cohesive_energy_eV_per_atom": 3.15, "band_gap_eV": 0.0, "states_at_fermi_level_per_eV_per_atom": 0.35, "unenhanced_sommerfeld_coefficient_mJ_per_K2_per_mol_of_atoms": 0.82, "density_g_per_cm3": 12.62, "volume_Å3_per_atom": 21.85, "magnetic_order": "none", "formation_energy_with_spin_orbit_eV_per_atom": 0.015, "band_gap_with_spin_orbit_eV": 0.0, "states_at_fermi_level_with_spin_orbit_per_eV_per_atom": 0.35, "dimensions_of_bonding": 3, "is_polar": false, "nearest_neighbours_Å": {"Au–Ga": 2.55, "Au–Sb": 2.7}, "neighbours": {"Au1": "1 Ga at 2.55 Å and 7 Au at 2.76 to 2.88 Å", "Au2": "3 Sb (1 at 2.70 and 2 at 2.88 Å) and 4 Au (2 at 2.86, 1 at 2.88 and 1 at 2.91 Å)", "Au3": "2 Ga at 2.72 Å, 2 Sb at 2.78 Å and 3 Au (2 at 2.81 and 1 at 2.91 Å)", "Ga": "6 Au (2 at 2.55 and 4 at 2.72 Å)", "Sb": "5 Au (1 at 2.70, 2 at 2.78 and 2 at 2.88 Å) [square pyramid]"}, "shortest_distances_of_other_pairs_Å": {"Ga–Sb": 3.34, "Sb–Sb": 3.63, "Ga–Ga": 3.8}, "lowest_mixture_of_other_formulas": [{"formula": "Au", "share_of_atoms": 0.389}, {"formula": "AuSb2", "space_group": "Pa-3", "share_of_atoms": 0.333, "formation_energy_eV_per_atom": -0.059, "structure_is_from": "the Materials Project"}, {"formula": "Au3Ga2", "space_group": "Pnma", "share_of_atoms": 0.278, "formation_energy_eV_per_atom": -0.187, "structure_is_from": "Alexandria"}], "energy_above_that_mixture_meV_per_atom": 88}, "structure": {"cell": {"a": 13.373, "b": 3.801, "c": 8.241, "beta": 110.16}, "sites": [["Au", "4i", 0.1721, 0, 0.9312], ["Au", "4i", 0.287, 0, 0.2978], ["Au", "4i", 0.4858, 0, 0.2269], ["Ga", "2a", 0, 0, 0], ["Sb", "4i", 0.1268, 0, 0.4267]], "relaxed_in": "r²SCAN", "before_relaxation": {"source": "a calculated one from the Alexandria database", "space_group": "C2/m", "cell": {"a": 13.511, "b": 3.796, "c": 8.44, "beta": 110.45}, "sites": [["Au", "4i", 0.1715, 0, 0.9288], ["Au", "4i", 0.2831, 0, 0.2944], ["Au", "4i", 0.486, 0, 0.2373], ["Ga", "2a", 0, 0, 0], ["Sb", "4i", 0.1287, 0, 0.4335]]}}, "notes_on_the_results": {"notes": ["DFT reaches this structure both by itself and after a learned potential has taken the relaxation's first steps. No distortion of lower symmetry was looked for, except any that an order of spins or orbitals brings, so the crystal may be unstable against one.", "No lower state came from starting with parallel or opposed spins."]}, "run_times": {"relaxation_and_ground_state": ["The learned potential PET-MAD, first guess at the structure, which DFT may not use (9 atoms): 13 s on 4 vCPUs (AMD EPYC).", "r²SCAN single point, 4 runs (9 atoms): from 13 s (192 k-points, light settings) to 16 s (60 k-points, spin-polarised) on 4 vCPUs (AMD EPYC), summing to 59 s.", "r²SCAN single point, 9 runs: from 7 s (9 atoms, 200 k-points, spin-polarised, light settings) to 27 s (18 atoms, 96 k-points, spin-polarised, light settings) on 16 vCPUs (AMD EPYC), summing to 2.4 min.", "r²SCAN relaxation, 3 runs (9 atoms): from 11 s (80 k-points, 5 steps) to 30 s (480 k-points, 6 steps) on 16 vCPUs (AMD EPYC), summing to 57 s.", "r²SCAN single point with band energies (9 atoms, 225 k-points, bands at 333 k-points): 9 s on 16 vCPUs (AMD EPYC).", "r²SCAN single point with density of states (9 atoms, 108 k-points, 864-point k-mesh for the density of states): 11 s on 16 vCPUs (AMD EPYC).", "r²SCAN+SOC single point with density of states (9 atoms, 108 k-points, 864-point k-mesh for the density of states): 37 s on 16 vCPUs (AMD EPYC).", "Together these used 73 vCPU-minutes."]}}